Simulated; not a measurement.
{"formula": "Sr2MnAs2", "space_group": "Ibam", "property": "magnetic ground state among collinear orders", "method": {"name": "r²SCAN+rVV10", "program": "dft", "known_error": "On insulators without a U in our tests, it told rightly whether a magnet has a net moment or is an antiferromagnet in 124 of 135, missed measured ordered moments by 0.4 μB on average, and gave an order to 9 of 22 that really have none. Its competing phases and elements may have used one too. Put on one zero, their energies agreed within 0.13 meV per atom in nine of ten, but about one magnetic run in fifty ended in another state."}, "notes": ["The moments are spins alone, and a site's is that within a sphere whose radius is about 0.4 of its atom's shortest bond.", "Without a U, the gap in r²SCAN+rVV10 of a compound with moments on an open d shell can be several times too narrow."], "caution": "Some of these results are doubtful; see the notes after them.", "values": {"magnetic_order": "antiferromagnetic", "kind_of_order_is_decided_in_this_method": true, "net_moment_μB_per_formula_unit": 0.0, "site_moments_μB": {"Mn": [3.97, -3.97]}, "list_of_orders": [{"order": "the ground state's order (spins opposed in all of the Mn–Mn pairs at 3.17 Å, all at 6.74 Å and half at 7.23 Å)", "energy_meV_per_magnetic_atom": -213}, {"order": "spins opposed in all of the Mn–Mn pairs at 3.17 Å, none at 6.74 Å and all at 7.23 Å", "energy_meV_per_magnetic_atom": -212}, {"order": "spins opposed in all of the Mn–Mn pairs at 3.17 Å, none at 6.74 Å and none at 7.23 Å", "energy_meV_per_magnetic_atom": -209}, {"order": "spins opposed in half of the Mn–Mn pairs at 3.17 Å, none at 6.74 Å and half at 7.23 Å", "energy_meV_per_magnetic_atom": -112}, {"order": "parallel spins", "energy_meV_per_magnetic_atom": 0}]}, "structure": {"cell": {"a": 6.72, "b": 12.798, "c": 6.26}, "sites": [["Sr", "8j", 0.1847, 0.3575, 0], ["Mn", "4a", 0, 0, 0.25], ["As", "8j", 0.2134, 0.1117, 0]], "relaxed_in": "r²SCAN+rVV10", "starting_structure": "a calculated one, made by putting other elements into a structure from the Materials Project or the Crystallography Open Database and relaxing it with the learned potential PET-OMat"}, "ground_state": {"method": "r²SCAN+rVV10", "program": "dft", "energy_above_hull_meV_per_atom": 0}, "notes_on_the_results": {"notes": ["By their coarse meshes of k-points, the list's energies can be several meV off.", "Spins are opposed in all of the Mn–Mn pairs at 3.13 Å.", "This is the lowest state found from eight collinear starts. The list's distances and energies, per Mn, are from rougher runs with fewer k-points, on the structure relaxed from parallel spins. With the two compared states relaxed and with the full k-points, this state lies 225 meV per Mn below parallel spins. The list leaves out further states, from −111 up."]}}